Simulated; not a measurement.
{"material": "amorphous SiO₂/largely crystalline HfO₂ with an oxide layer of 50% In and 50% U", "family": "dipole layers between amorphous silica and largely crystalline hafnia", "design": {"dopant": "U", "codopant": "In", "share": 50}, "added_cations_1e14_per_cm2": {"In": 3.63, "U": 3.63}, "method": "Learned potentials made this structure. NEP89 quenched the two films, and PET-MAD relaxed them, and then, with every mass set to 25 u, melted the middle of the stack at 5000 K, held it at 3200 K for 4.5 ps, cooled it to 1400 K in 9 ps and then to 100 K, and relaxed it. r²SCAN at 500 eV (PAW, Γ point, dipole correction) then relaxed it for up to 12 steps, towards 0.12 eV/Å. Atoms tagged 0 stayed where the potentials put them, and those tagged 2 moved as one body. The undoped stacks' and crystalline oxides' values were calculated beforehand in the DFT code, with the same PAW files. A threshold shift is the vacuum step of a blank, which is the same stack with a layer of HfO₂, less this stack's.", "check_against_measurements": "This method missed its check: for six elements, differences between mean shifts were 0.32 V off, where 0.25 was allowed and predicting no change gives 0.44. That supports a large change's direction, and not its size. The other quantities are unchecked. No measured shift was compared for In. No measured shift was compared for U.", "limits": "There is no silicon channel, gate metal or fixed charge, and the layer was put at the interface by hand. The potentials have no explicit long-range electrostatics. PET-MAD's energies favour large dipoles more than r²SCAN's do, so it probably exaggerates differences between layers. The slab's free faces can set its gap. The melt's height is fixed by an assumed volume for each oxide, which the added thickness mostly repeats.", "note": "This is one small glass. Its step scatters from glass to glass by 0.6 to 1.2 V, depending on the layer, so only the mean of many is a prediction. A state's shares are as the DFT code divides it among the atoms, and another division would give other shares.", "zero_of_the_shifts": "The blank only adds HfO₂ to HfO₂, which should shift nothing, yet its vacuum step lies 0.26 ± 0.05 V from that of the stack with no layer, for an unknown cause. So the zero of these shifts is unsure by about that much, and those from the blank were mostly more negative than the measured ones. This layer's mean shift is negative from the blank and positive from the stack with no layer, so the calculation doesn't show which way it moves a threshold.", "threshold_shift_of_all_cells_V": {"mean": -0.14, "standard_error": 0.062, "cells": 125, "mean_from_the_stack_with_no_layer": 0.115}, "r2SCAN": {"vacuum_step_hafnia_less_silica_eV": -2.894, "slab_gap_eV": 1.123, "highest_filled_state_shares": {"Si": 0.03, "O": 0.96, "Hf": 0.0, "U": 0.0, "In": 0.01}, "lowest_empty_state_shares": {"Si": 0.0, "O": 0.1, "Hf": 0.0, "U": 0.89, "In": 0.0}, "threshold_shift_V": 1.111, "largest_force_left_eV_per_angstrom": 0.221, "dopants": {"In": {"effective_coordination_number": 4.68, "oxygen_bond_angstrom": 2.098, "share_of_its_oxygens_on_Si": 0.59, "share_of_its_oxygens_on_Hf": 0.29}, "U": {"effective_coordination_number": 3.98, "oxygen_bond_angstrom": 1.989, "share_of_its_oxygens_on_Si": 0.16, "share_of_its_oxygens_on_Hf": 0.63}}, "Si_O_Si_bridges": 38, "oxygens_on_one_Si": 20, "O_O_bonds": 0}, "structure_from_the_learned_potentials": {"cell_angstrom": [10.5, 10.5, 30.0], "elements": "Si Si Si O O Si O Si O O O O O Si O Si O Si O O O Si O O Si O O O O O Si Si Si O Si Si O Si O O O O Si O Si O O O O O Si Si O O O Si Si O O O Si O O Si O O O O O O O O O O Hf O Hf Hf Hf O O Hf O O O O O O Hf Hf O Hf Hf O O Hf Hf O O Hf Hf Hf O O O Hf O Hf O Hf Hf O O O O O Hf O O Hf O O O O O O O O O O Hf O O O O O Hf O O Hf O O O Hf O U O U O U In O O O In In O In O O O O O O U O O O O O", "tags": "01111111100001010101110111110010001100111110011111000000000100001001011121112222112112211221212212122121211122121112112211112121121122212122222111111111111111111111111111", "positions_angstrom": [[6.223, 4.49, 6.602], [6.552, 4.577, 9.616], [8.367, 2.507, 10.643], [3.683, 3.531, 15.296], [9.886, 8.831, 19.122], [1.243, 5.623, 10.953], [0.979, 4.962, 9.454], [1.009, 6.821, 15.737], [7.645, 7.692, 18.642], [4.187, 0.811, 5.951], [7.568, 8.087, 6.053], [6.368, 3.982, 8.13], [7.666, 4.291, 5.854], [6.175, 9.111, 11.834], [9.73, 7.758, 7.534], [4.887, 4.259, 16.109], [4.166, 2.169, 8.145], [6.749, 7.112, 13.796], [9.373, 4.705, 7.788], [8.622, 1.776, 12.034], [3.415, 1.451, 12.661], [3.692, 0.181, 11.672], [4.89, 8.663, 6.406], [4.794, 9.741, 12.386], [7.809, 3.866, 15.879], [7.56, 5.892, 9.785], [5.18, 6.672, 13.568], [6.961, 10.129, 10.876], [3.679, 10.112, 8.245], [10.27, 10.38, 7.262], [7.433, 0.061, 9.377], [9.988, 9.17, 8.275], [6.169, 7.696, 6.862], [6.127, 0.39, 8.427], [6.242, 6.878, 9.76], [10.391, 9.59, 15.81], [9.416, 6.224, 5.504], [9.2, 7.764, 5.999], [9.6, 3.393, 10.096], [5.224, 5.57, 9.778], [2.492, 9.78, 11.088], [10.388, 5.675, 11.798], [1.279, 8.79, 10.534], [8.571, 9.499, 8.952], [10.389, 3.931, 8.801], [5.827, 7.796, 10.983], [8.202, 1.455, 9.43], [6.993, 3.43, 10.657], [1.707, 7.215, 10.72], [10.487, 10.221, 14.363], [9.216, 4.729, 6.158], [3.746, 9.859, 6.625], [6.428, 7.874, 8.485], [5.076, 3.48, 5.996], [2.205, 9.547, 6.084], [0.645, 10.102, 5.928], [0.906, 2.618, 6.259], [0.977, 9.071, 8.896], [0.717, 1.18, 5.456], [10.022, 6.54, 15.144], [3.995, 2.358, 6.525], [5.842, 6.102, 6.564], [2.51, 2.918, 6.133], [4.596, 0.791, 8.908], [4.428, 0.953, 10.46], [0.59, 2.769, 7.879], [10.373, 3.712, 5.582], [0.907, 2.022, 12.415], [10.183, 8.895, 5.233], [7.022, 8.595, 13.112], [2.182, 1.474, 15.142], [2.326, 4.637, 11.753], [9.748, 4.652, 22.945], [4.542, 3.335, 20.548], [9.63, 1.827, 17.44], [5.574, 8.86, 20.102], [0.999, 0.517, 23.238], [6.248, 8.426, 24.334], [2.744, 3.179, 24.337], [6.248, 9.9, 22.945], [7.902, 2.558, 16.84], [9.69, 2.327, 20.68], [6.247, 1.927, 22.752], [1.084, 0.755, 21.126], [4.527, 9.141, 15.293], [4.496, 1.882, 24.71], [0.998, 1.888, 24.71], [9.953, 5.995, 19.042], [6.223, 2.076, 20.702], [9.748, 3.181, 24.337], [2.749, 9.902, 22.951], [0.962, 4.655, 18.514], [6.245, 3.178, 24.336], [2.285, 6.823, 14.746], [0.998, 7.136, 24.71], [9.751, 8.43, 24.339], [4.429, 10.216, 19.108], [2.748, 1.93, 22.751], [0.99, 8.552, 20.978], [4.497, 0.516, 23.236], [4.495, 5.764, 23.23], [9.828, 7.294, 20.606], [6.251, 7.176, 22.748], [4.342, 0.765, 21.014], [7.994, 1.883, 24.708], [1.03, 9.952, 19.537], [2.643, 5.869, 19.159], [2.64, 2.204, 20.602], [7.999, 7.133, 24.704], [0.997, 5.769, 23.234], [6.363, 7.108, 20.564], [0.994, 4.33, 24.763], [9.709, 3.41, 18.8], [0.957, 3.317, 20.686], [4.464, 6.269, 21.024], [4.496, 4.324, 24.758], [4.324, 4.738, 19.116], [0.978, 6.076, 21.156], [9.754, 1.932, 22.753], [2.748, 8.428, 24.337], [4.522, 5.803, 16.505], [5.749, 9.208, 17.611], [7.977, 0.813, 21.096], [6.153, 0.865, 19.18], [7.996, 4.325, 24.759], [8.105, 6.046, 21.075], [9.75, 9.902, 22.95], [6.154, 5.542, 19.23], [0.873, 2.958, 17.034], [6.247, 4.649, 22.945], [2.59, 7.232, 20.652], [8.054, 0.163, 17.668], [4.499, 7.131, 24.703], [2.746, 7.179, 22.75], [9.758, 7.182, 22.751], [1.235, 5.738, 16.925], [7.996, 5.764, 23.232], [2.539, 0.868, 18.997], [2.744, 4.652, 22.948], [7.997, 0.514, 23.237], [4.5, 9.572, 24.762], [7.996, 9.574, 24.762], [1.0, 9.578, 24.767], [4.166, 7.213, 15.112], [4.258, 0.77, 17.119], [7.881, 9.709, 19.337], [8.93, 3.688, 14.782], [2.739, 2.018, 16.848], [2.866, 8.838, 19.332], [2.287, 3.063, 13.275], [8.131, 4.871, 19.082], [8.061, 8.617, 20.978], [4.898, 3.528, 17.569], [7.767, 5.999, 13.439], [8.437, 7.108, 16.566], [10.056, 0.4, 12.505], [0.903, 8.374, 16.274], [9.628, 5.154, 13.544], [6.851, 0.509, 14.667], [6.286, 4.085, 15.339], [8.08, 5.12, 16.964], [6.686, 7.539, 15.423], [7.817, 3.296, 20.498], [9.891, 0.917, 19.272], [6.323, 9.921, 15.964], [0.331, 0.242, 16.938], [2.676, 3.371, 18.754], [10.468, 9.288, 11.328], [1.115, 4.194, 14.167], [8.853, 9.041, 16.028]]}, "structure_after_r2SCAN": {"cell_angstrom": [10.5, 10.5, 30.0], "elements": "Si Si Si O O Si O Si O O O O O Si O Si O Si O O O Si O O Si O O O O O Si Si Si O Si Si O Si O O O O Si O Si O O O O O Si Si O O O Si Si O O O Si O O Si O O O O O O O O O O Hf O Hf Hf Hf O O Hf O O O O O O Hf Hf O Hf Hf O O Hf Hf O O Hf Hf Hf O O O Hf O Hf O Hf Hf O O O O O Hf O O Hf O O O O O O O O O O Hf O O O O O Hf O O Hf O O O Hf O U O U O U In O O O In In O In O O O O O O U O O O O O", "tags": "01111111100001010101110111110010001100111110011111000000000100001001011121112222112112211221212212122121211122121112112211112121121122212122222111111111111111111111111111", "positions_angstrom": [[6.223, 4.49, 6.602], [6.59, 4.594, 9.6], [8.39, 2.512, 10.628], [3.425, 3.787, 15.414], [9.566, 9.124, 19.176], [1.108, 5.694, 10.922], [0.944, 5.012, 9.44], [1.002, 6.977, 15.75], [7.248, 8.035, 18.889], [4.187, 0.811, 5.951], [7.568, 8.087, 6.053], [6.368, 3.982, 8.13], [7.666, 4.291, 5.854], [6.182, 9.239, 11.754], [9.73, 7.758, 7.534], [4.665, 4.538, 16.17], [4.166, 2.169, 8.145], [6.614, 7.55, 13.867], [9.373, 4.705, 7.788], [8.606, 1.787, 12.034], [3.351, 1.479, 12.705], [3.642, 0.235, 11.675], [4.89, 8.663, 6.406], [4.769, 9.774, 12.334], [7.553, 4.082, 15.801], [7.614, 5.9, 9.762], [5.123, 7.014, 13.52], [6.946, 10.272, 10.827], [3.679, 10.112, 8.245], [10.27, 10.38, 7.262], [7.462, 0.11, 9.322], [9.988, 9.17, 8.275], [6.169, 7.696, 6.862], [6.127, 0.39, 8.427], [6.304, 6.894, 9.763], [10.343, 9.727, 15.953], [9.416, 6.224, 5.504], [9.2, 7.764, 5.999], [9.653, 3.386, 10.128], [5.279, 5.594, 9.834], [2.444, 9.816, 11.124], [10.212, 5.772, 11.723], [1.241, 8.831, 10.541], [8.571, 9.499, 8.952], [10.389, 3.931, 8.801], [5.971, 7.842, 10.996], [8.241, 1.499, 9.379], [7.034, 3.454, 10.653], [1.64, 7.253, 10.766], [10.357, 10.453, 14.532], [9.216, 4.729, 6.158], [3.746, 9.859, 6.625], [6.428, 7.874, 8.485], [5.076, 3.48, 5.996], [2.205, 9.547, 6.084], [0.645, 10.102, 5.928], [0.906, 2.618, 6.259], [0.977, 9.071, 8.896], [0.717, 1.18, 5.456], [10.102, 6.706, 15.01], [3.995, 2.358, 6.525], [5.842, 6.102, 6.564], [2.51, 2.918, 6.133], [4.596, 0.791, 8.908], [4.365, 0.994, 10.455], [0.59, 2.769, 7.879], [10.373, 3.712, 5.582], [0.845, 2.015, 12.497], [10.183, 8.895, 5.233], [7.105, 8.853, 13.034], [2.055, 1.659, 15.263], [2.129, 4.672, 11.781], [9.429, 5.039, 22.984], [4.216, 3.686, 20.6], [9.347, 2.003, 17.448], [5.238, 9.234, 20.271], [0.68, 0.904, 23.277], [5.929, 8.812, 24.374], [2.425, 3.565, 24.377], [5.929, 10.286, 22.985], [7.679, 2.758, 16.73], [9.328, 2.664, 20.686], [5.928, 2.313, 22.792], [0.77, 1.119, 21.142], [4.113, 9.46, 15.372], [4.177, 2.269, 24.75], [0.678, 2.274, 24.75], [9.656, 6.262, 19.094], [5.921, 2.439, 20.734], [9.428, 3.567, 24.377], [2.43, 10.289, 22.991], [0.631, 4.895, 18.577], [5.925, 3.564, 24.376], [2.262, 6.892, 14.753], [0.679, 7.522, 24.75], [9.432, 8.816, 24.378], [4.126, 10.54, 19.214], [2.429, 2.316, 22.791], [0.67, 8.894, 20.996], [4.178, 0.902, 23.276], [4.176, 6.15, 23.27], [9.508, 7.614, 20.645], [5.932, 7.562, 22.788], [4.026, 1.136, 21.066], [7.674, 2.269, 24.748], [0.711, 10.278, 19.541], [2.302, 6.157, 19.242], [2.325, 2.546, 20.64], [7.679, 7.519, 24.743], [0.678, 6.155, 23.274], [6.057, 7.463, 20.62], [0.674, 4.716, 24.803], [9.33, 3.662, 18.747], [0.628, 3.668, 20.589], [4.144, 6.607, 21.055], [4.177, 4.71, 24.798], [4.027, 5.088, 19.176], [0.657, 6.428, 21.21], [9.434, 2.318, 22.793], [2.429, 8.814, 24.376], [4.39, 6.112, 16.49], [5.359, 9.473, 17.764], [7.666, 1.206, 21.154], [5.871, 1.192, 19.233], [7.677, 4.711, 24.799], [7.792, 6.398, 21.128], [9.431, 10.288, 22.99], [5.846, 5.881, 19.27], [0.563, 3.14, 17.081], [5.928, 5.036, 22.984], [2.271, 7.57, 20.688], [7.737, 0.358, 17.64], [4.18, 7.517, 24.743], [2.427, 7.566, 22.79], [9.439, 7.568, 22.791], [1.059, 5.895, 16.957], [7.677, 6.151, 23.272], [2.257, 1.212, 19.039], [2.425, 5.038, 22.988], [7.678, 0.9, 23.277], [4.181, 9.959, 24.801], [7.677, 9.96, 24.802], [0.681, 9.964, 24.807], [4.076, 7.507, 15.086], [4.049, 1.092, 17.207], [7.572, 9.996, 19.401], [8.631, 3.933, 14.656], [2.488, 2.355, 16.931], [2.555, 9.176, 19.383], [2.198, 3.13, 13.246], [7.803, 5.228, 19.019], [7.767, 9.009, 21.108], [4.681, 3.86, 17.653], [7.741, 6.454, 14.039], [8.327, 7.199, 16.078], [9.982, 0.383, 12.557], [0.944, 8.536, 16.276], [9.546, 5.321, 13.511], [6.284, 0.789, 14.734], [6.008, 4.273, 15.324], [7.825, 5.365, 16.873], [6.362, 8.088, 15.448], [7.486, 3.664, 20.482], [9.516, 1.201, 19.321], [5.824, 10.325, 16.143], [0.188, 0.369, 17.154], [2.416, 3.681, 18.734], [10.435, 9.308, 11.368], [0.908, 4.164, 14.113], [8.862, 9.11, 16.22]]}, "run_times": ["melt and quench of 2 cells with the learned potential PET-MAD, 64 runs (170 atoms): 2,720 to 5,560 s each on 4 vCPUs (AMD EPYC, Intel Xeon).", "r²SCAN relaxation, 128 runs (170 atoms): 458 to 3,159 s each on 16 vCPUs (AMD EPYC, Intel Xeon).", "HSE06 single point, 4 runs (170 atoms): 828 to 1,350 s each on 16 vCPUs (AMD EPYC, Intel Xeon)."]}